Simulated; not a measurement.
{"formula": "Gd3O4Cl", "space_group": "Cmcm", "property": "relaxed structure and formation energy", "method": {"name": "r²SCAN", "program": "dft", "known_error": "On oxides and halides in our tests, it missed measured formation enthalpies by 0.07 eV per atom and volumes by 1% on average. Its competing phases and elements may have used any of our builds. Put on one zero, their energies agreed within 0.13 meV per atom in nine of ten, but about one magnetic run in fifty ended in another state."}, "notes": ["A learned potential took the relaxation's first steps, and DFT finished it. No distortion of lower symmetry was looked for, except any that an order of spins or orbitals brings, so the crystal may be unstable against one.", "The hull is built from a list of measured and predicted phases of these elements, in the same method. Most of those were relaxed by a learned potential and then loosely by DFT, which in a few left the potential's cell as it was.", "A label such as Gd1 counts that element's sites, in the structure's order.", "The formation energy is relative to ferromagnetic hcp Gd, O₂ molecules and Cl₂ molecules.", "Our list of phases has no other structure of this formula, so none was compared.", "The gap in r²SCAN is typically 20 to 30% too narrow, by our tests.", "r²SCAN can choose the wrong magnetic order, or give one to a crystal that really has none."], "values": {"formation_energy_eV_per_atom": -3.586, "energy_above_hull_meV_per_atom": 8, "cohesive_energy_eV_per_atom": 6.68, "band_gap_eV": 4.43, "gap_is_direct": true, "least_direct_gap_eV": 4.43, "density_g_per_cm3": 6.68, "volume_Å3_per_atom": 17.75, "magnetic_order": "antiferromagnetic", "kind_of_order_is_decided_in_this_method": true, "net_moment_μB_per_formula_unit": 0.0, "dimensions_of_bonding": 3, "is_polar": false, "nearest_neighbours_Å": {"Gd–O": 2.18, "Gd–Cl": 3.15}, "neighbours": {"Gd1": "5 O (1 at 2.18, 2 at 2.23 and 2 at 2.30 Å)", "Gd2": "5 O at 2.24 to 2.34 Å and 2 Cl at 3.15 Å", "O1": "3 Gd (1 at 2.18 and 2 at 2.24 Å)", "O2": "4 Gd (2 at 2.23 and 2 at 2.27 Å)", "O3": "4 Gd (3 at 2.30 and 1 at 2.34 Å)", "Cl": "4 Gd at 3.15 Å"}, "shortest_distances_of_other_pairs_Å": {"Gd–Gd": 3.52}, "lowest_mixture_of_other_formulas": [{"formula": "Gd2O3", "space_group": "Ia-3", "share_of_atoms": 0.625, "formation_energy_eV_per_atom": -3.722, "structure_is_from": "the Materials Project"}, {"formula": "GdOCl", "space_group": "P4/nmm", "share_of_atoms": 0.375, "formation_energy_eV_per_atom": -3.379, "structure_is_from": "the Materials Project"}], "energy_above_that_mixture_meV_per_atom": 8}, "structure": {"cell": {"a": 4.065, "b": 11.839, "c": 11.799}, "sites": [["Gd", "4c", 0, 0.3746, 0.25], ["Gd", "8f", 0, 0.3235, 0.6006], ["O", "4c", 0, 0.5591, 0.25], ["O", "4c", 0, 0.7977, 0.25], ["O", "8f", 0, 0.2658, 0.0889], ["Cl", "4a", 0, 0, 0]], "relaxed_in": "r²SCAN", "before_relaxation": {"source": "a calculated one, made by putting other elements into a structure from the Materials Project or the Crystallography Open Database and relaxing it with the learned potential PET-OMat", "space_group": "Cmcm", "cell": {"a": 4.104, "b": 11.913, "c": 11.85}, "sites": [["Gd", "4c", 0, 0.3741, 0.25], ["Gd", "8f", 0, 0.3236, 0.6007], ["O", "4c", 0, 0.5588, 0.25], ["O", "4c", 0, 0.7981, 0.25], ["O", "8f", 0, 0.2655, 0.089], ["Cl", "4a", 0, 0, 0]]}}, "notes_on_the_results": {"notes": ["Through its 5 O, Gd1 shares edges with 4 Gd, and corners with 6 Gd (Gd–O–Gd 128 to 132°). Through its 5 O and 2 Cl, Gd2 shares edges with 8 Gd, and corners with 4 Gd.", "The band gap is direct, at Γ."]}, "run_times": {"relaxation_and_ground_state": ["The learned potential PET-OMat, first guess at the structure, which DFT may not use (16 atoms): 12 s on 4 vCPUs (AMD EPYC).", "r²SCAN single point, 20 runs (spin-polarised): from 19 s (16 atoms, 40 k-points, light settings) to 42 s (32 atoms, 20 k-points, light settings) on 4 vCPUs (Intel Xeon), summing to 11 min.", "r²SCAN single point, 7 runs (spin-polarised): from 17 s (32 atoms, 24 k-points, light settings) to 41 s (16 atoms, 180 k-points) on 16 vCPUs (Intel Xeon), summing to 3.0 min.", "r²SCAN relaxation (16 atoms, 40 k-points, spin-polarised, 6 steps): 21 s on 16 vCPUs (Intel Xeon).", "r²SCAN single point with band energies, 2 runs (16 atoms, 180 k-points, spin-polarised): 55 s (bands at 4 k-points) and 60 s (bands at 56 k-points) on 16 vCPUs (Intel Xeon).", "Together these used 2.1 vCPU-hours."]}}